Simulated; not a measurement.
{"molecule": "TiCl3(NHtBu)", "what": "The cross section and rate for the ionisation of (tert-butylamido)trichlorotitanium by electrons, with its polarisability, in the gas", "formula": "C4H10Cl3NTi", "ligands": {"NHtBu": "tert-butylamido"}, "about": "Each species is calculated as one molecule in vacuum, in its lowest form found. Molecules are chosen to fill series, and some have never been made.", "series": ["The ions of MCl3(NHtBu), in the gas", "The ions of TiCl3X, in the gas"], "method": {"structure": "The lowest form found of the neutral, a singlet, from starts that the learned potential OrbMol-v2 proposed. It was relaxed in ωB97X-D3(BJ), in PySCF.", "cross_section": "The binary-encounter-Bethe (BEB) model of Kim and Rudd (Phys. Rev. A 50, 3954), a formula with no fitted constant, on the binding and kinetic energies of Hartree–Fock orbitals from PySCF 2.15.1. Those are in def2-TZVP. The level with the largest share (96%) of the orbital that ωB97X-D3(BJ)'s ion lacks is moved to ωB97M-V's vertical ionisation energy, as is any that lies above that, and the others keep Hartree–Fock's energies, which are often too deep. The rates depend strongly on those levels, so they're rougher than the peak. It's the total over all the ions that a collision gives, but leaves out excitation followed by autoionisation. Orbitals of like energies are listed together. Atoms beyond Ne have that basis uncontracted, and SBKJC core potentials, after Huo and Kim (Chem. Phys. Lett. 319, 576). Ionisation from those cores is left out.", "on_G₀W₀'s_levels": "The same sum, on ωB97X-D3(BJ)'s orbitals in that basis, with their binding energies from PySCF's G₀W₀ (density-fitted, by analytic continuation), and with no level moved. Each estimates a band of the photoelectron spectrum, without spin–orbit coupling, though beyond about 20 eV a real band often breaks up into satellites. Levels that DFT puts deeper than 40 eV only keep DFT's energies, and are marked so. A level's make-up is Löwdin's, in the free atoms' orbitals.", "dipole_and_polarisability": "ωB97M-V without its VV10 term, in PySCF, with all electrons in x2c-TZVPPall and diffuse functions. The polarisability is the electronic part alone, from the dipole in small static fields."}, "checks_against_measurements": ["On 1 measured peak cross section of a transition metal's compound, BEB on Hartree–Fock's levels is off by 0.30 Å² (2.0%), but that is too few to judge. BEB on G₀W₀'s levels is off by 9.7%.", "The rates, and the cross sections away from the peak, aren't checked.", "On 23 measured first photoelectron bands of transition metals' compounds (mostly closed shells), G₀W₀ is off by a mean of 0.25 eV (2.6%) and at most 0.7 eV, which passes the limit of 5% that was set beforehand. Their deeper levels aren't checked.", "On 16 measured polarisabilities (of hydrides, halides, three metallocenes and OsO4), ωB97M-V is off by a mean of 0.31 Å³ (3.6%), which passes the limit of 6% that was set beforehand, as do its trends. It had no case like this one, so this counts as unchecked."], "vertical_ionisation_energy_eV": {"ωB97M-V": 9.57, "PBE0-D3(BJ)": 9.33, "r²SCAN-D4": 9.16, "B2GP-PLYP-D3(BJ)": 9.57}, "Hartree–Fock_orbitals_[binding_eV,kinetic_eV,electrons]": [[11.0, 41.4, 2, "moved to the ionisation energy"], [12.2, 24.1, 2], [12.6, 25.7, 2], [12.9, 26.3, 2], [13.2, 33.0, 2], [13.4, 25.1, 6], [13.7, 32.0, 2], [14.1, 32.9, 4], [14.3, 37.0, 2], [14.6, 26.9, 4], [15.0, 29.8, 2], [15.4, 27.1, 2], [16.0, 30.9, 2], [17.1, 27.0, 2], [17.5, 32.5, 2], [18.3, 32.5, 2], [21.2, 37.9, 2], [25.9, 34.8, 4], [28.5, 42.6, 2], [29.3, 16.0, 6], [32.9, 45.1, 2], [54.1, 66.3, 6], [84.6, 37.7, 2], [306.1, 435.9, 8], [423.9, 601.9, 2]], "BEB_cross_section_Å²": {"10 eV": 0.0523, "12 eV": 0.31, "15 eV": 2.03, "20 eV": 7.54, "30 eV": 15.5, "50 eV": 22.2, "70 eV": 23.8, "100 eV": 23.3, "200 eV": 18.6, "500 eV": 10.9, "1000 eV": 6.61}, "its_peak": {"eV": 76, "Å²": 23.9}, "BEB_rate_coefficient_for_Maxwellian_electrons_m³_per_s": {"kT = 2 eV": {"value": 3.2e-16, "with_the_methods'_highest_and_lowest_ionisation_energies": [3.2e-16, 3.7e-16]}, "kT = 3 eV": {"value": 3.3e-15, "with_the_methods'_highest_and_lowest_ionisation_energies": [3.3e-15, 3.5e-15]}, "kT = 5 eV": {"value": 2.6e-14, "with_the_methods'_highest_and_lowest_ionisation_energies": [2.6e-14, 2.6e-14]}, "kT = 10 eV": {"value": 1.5e-13, "with_the_methods'_highest_and_lowest_ionisation_energies": [1.5e-13, 1.5e-13]}}, "on_G₀W₀'s_levels": {"G₀W₀_levels_[binding_eV,kinetic_eV,electrons,make-up]": [[9.9, 43.2, 2, "49% N 2p, 27% Cl 3p"], [11.3, 24.5, 2, "99% Cl 3p"], [11.8, 26.8, 4, "80% Cl 3p"], [12.2, 31.3, 4, "50% Cl 3p, 29% C 2p"], [12.4, 26.7, 4, "76% Cl 3p"], [12.8, 32.5, 2, "52% C 2p, 22% H 1s"], [12.8, 35.3, 4, "69% Cl 3p"], [13.1, 39.8, 2, "34% C 2p"], [13.4, 27.6, 2, "46% Cl 3p, 27% C 2p"], [13.5, 28.1, 2, "35% C 2p, 33% Cl 3p"], [14.0, 31.2, 2, "42% C 2p, 28% H 1s"], [14.5, 27.7, 2, "57% C 2p, 33% H 1s"], [14.8, 32.3, 2, "47% C 2p, 28% H 1s"], [15.8, 27.8, 2, "64% C 2p, 23% H 1s"], [16.0, 33.1, 2, "52% C 2p"], [16.7, 32.5, 2, "47% C 2p, 21% H 1s"], [19.1, 38.9, 2, "27% H 1s, 25% N 2p"], [22.9, 35.6, 4, "47% C 2s, 32% H 1s"], [24.3, 16.3, 6, "90% Cl 3s"], [24.6, 43.7, 2, "34% C 2s, 22% N 2s"], [27.9, 45.3, 2, "36% N 2s, 32% C 2s"], [46.2, 65.1, 6, "98% Ti 3p", "DFT's"], [71.5, 37.0, 2, "97% Ti 3s", "DFT's"], [280.2, 435.5, 8, "99% C 1s", "DFT's"], [392.8, 601.3, 2, "100% N 1s", "DFT's"]], "BEB_cross_section_Å²": {"10 eV": 0.00813, "12 eV": 0.365, "15 eV": 3.47, "20 eV": 9.92, "30 eV": 18.8, "50 eV": 25.9, "70 eV": 27.4, "100 eV": 26.5, "200 eV": 20.9, "500 eV": 12.2, "1000 eV": 7.35}, "its_peak": {"eV": 72, "Å²": 27.4}, "BEB_rate_coefficient_for_Maxwellian_electrons_m³_per_s": {"kT = 2 eV": 4.7e-16, "kT = 3 eV": 4.6e-15, "kT = 5 eV": 3.4e-14, "kT = 10 eV": 1.9e-13}, "agreement": "Its first level, at 9.92 eV, is 4% above ωB97M-V's vertical ionisation energy. Its peak is 15% above that on Hartree–Fock's levels, and its rate at kT = 3 eV is 41% above theirs."}, "in_ωB97M-V": {"dipole_moment_D": 4.02, "mean_polarisability_Å³": 20.6}, "atoms_in_ωB97X-D3(BJ)_Å": "Ti 0.000 0.000 0.000; Cl -0.441 0.965 -1.908; Cl -1.666 -1.275 0.654; Cl 1.848 -1.182 -0.106; C 1.456 2.451 2.965; C 0.377 1.406 2.658; C 0.827 0.025 3.143; C -0.959 1.791 3.306; N 0.183 1.359 1.195; H 1.631 2.516 4.050; H 1.149 3.449 2.611; H 2.404 2.184 2.473; H 0.956 0.038 4.236; H 1.785 -0.261 2.685; H 0.078 -0.745 2.904; H -0.857 1.844 4.401; H -1.731 1.046 3.060; H -1.300 2.775 2.946; H 0.030 2.282 0.795", "run_times": ["ωB97X-D3(BJ) relaxations of a neutral species, with its vibrations, and its single points in four functionals and with spin–orbit coupling, and its ions at that structure, its Hartree–Fock orbitals and its dipole in small fields, in PySCF (19 atoms): 1,826 s on 8 vCPUs (AMD EPYC).", "ωB97X-D3(BJ) single points of a neutral and its cation, with the neutral's Hartree–Fock orbitals and G0W0 levels, in PySCF (19 atoms): 358 s on 8 vCPUs (Intel Xeon)."]}